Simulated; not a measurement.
{"title": "Diffusion of Zr through W₂C, by W vacancies", "series": ["Guests in W₂C, on the W site", "Zr in conducting carbides, on a metal's site"], "method": "Plane-wave PAW DFT in our DFT code, in a neutral periodic cell of the ideal crystal, of fixed size, at 0 K, with no zero-point energy or spin–orbit coupling. The learned potential PET-OMat-S 1.0 proposed starting structures, and gives none of the values. r²SCAN relaxed them with quicker settings: a 2×2×2 k-mesh, a smearing of 0.2 eV, coarser grids, larger cores for a host's late metals, and plane waves that fade out around 390 eV. r²SCAN's energies are single points at those structures, on a 6×6×6 mesh (interpolated from a coarser one) with that cutoff at 390 eV and a search for lower electronic and magnetic states, and are extrapolated from a smearing of 0.1 eV to none. PBEsol, RPBE and optB86b-vdW gave single points on the coarse mesh, with spin only where r²SCAN has moments and with those structures stretched to each one's own lattice, and take r²SCAN's correction for the mesh. As a second code, VASP repeated r²SCAN's single points on the coarse mesh, at 600 eV and with its own PAW datasets, and takes the same correction. It's left out where its run seems to have lost the guest's moment, or didn't converge.", "search": "The potential found 24 forms and tried 99 paths between them. r²SCAN then made 20 relaxations, screened the saddles that could matter by single points, and made 17 climbing-image elastic bands, from bent starts. No saddle's vibrations were calculated. The search allows one vacancy, within 5.3 Å of the guest, and at most one host atom on a wrong site, so it leaves out clusters of vacancies. This is diffusion through the perfect lattice, while in a real film grain boundaries are often much faster.", "definitions": "The migration barrier is the highest saddle of the lowest path found on which the guest can travel without end, over the defect's lowest form. The pair has to travel as a whole, so the vacancy must also get round the guest, or leave it and come back. A binding energy is positive where the two attract. The activation energies are the highest saddle over the lone guest on its site, with and without the cost of making the vacancy, and hold at low temperature while few guests are paired. But where a vacancy costs less than the binding energy, most guests on these sites are paired in equilibrium, so the one with equilibrium vacancies counts from the pair, and equals the migration barrier. Clusters aren't allowed for. A guest that prefers another sort of site has to pay that difference too. A removed host atom goes to a reservoir at either of two limits. Each is where the host meets that pure element (body-centred cubic W; diamond) or, if that comes first, where the other element's vacancies cost nothing. Each method has its own limits, which are named as in r²SCAN. These are outer bounds, which ignore antisites, the host's other compounds and any that the guest would form. A relaxation volume is by how much the defect would swell the crystal at a fixed shape (which the bulk modulus also assumes), and directions are on the conventional cell's three axes.", "known_errors": "Against measurements, the main method's activation energies with equilibrium vacancies, taken at a pure element's chemical potential or midway between the two and not at these records' narrower limits, were 51% off on average (2.25 eV, and at worst 101% too high, for Mo in MoSi₂) for 10 cases in TiC, ZrC, NbC, NiAl, MoSi₂, TiSi₂, CoSi₂ and TiN, and 9 were too high. That misses our mark for the values. The other functionals erred alike. The cell's size and the search's limits explain a part. The rest, which wasn't tested, is probably that real samples are off stoichiometry, and diffuse by clusters of defects or along boundaries. So diffusion in a real film may be many decades faster. The barrier wasn't checked apart from the other terms. In tests, a final mesh 1.6 times as dense moved 9 barriers by 0.01 eV on average (0.4% of their size, and 0.03 eV at most), and 21 vacancies' formation energies by 0.03 eV on average (1.4% of their size, and 0.13 eV at most). Cells of twice the size moved 14 barriers by 0.09 eV on average (3.0% of their size, and 0.39 eV at most), and 12 vacancies' formation energies by 0.07 eV on average (2.3% of their size, and 0.29 eV at most). VASP in our DFT code's place moved 7 barriers by 0.01 eV on average (0.3% of their size, and 0.02 eV at most), and 4 vacancies' formation energies by 0.01 eV on average (0.3% of their size, and 0.02 eV at most). The search can miss a lower path or form. Of 53 routes that a test searched again, twice as hard and with other potentials, 4 ended with a saddle or a resting form over 0.1 eV lower, and 2 with one that much higher, by up to 23% of the barrier. Binding energies are less sure in proportion. The denser mesh moved 7 of them by 0.03 eV on average (9% of their size, and 0.06 eV at most), and the larger cells moved 10 by 0.04 eV (10%, and 0.14 eV at most).", "host": {"name": "W₂C", "structure": "ε-Fe₂N type, a hexagonal metal with half its octahedral holes filled", "space_group": "P-31m (162)", "r²SCAN lattice constants, Å": [5.226, 5.226, 4.745], "r²SCAN bulk modulus, GPa": 352, "supercell": "108 sites, at least 11.48 Å from their images", "formation energy, eV per atom": {"r²SCAN": -0.03, "PBEsol": -0.08, "RPBE": -0.05, "optB86b-vdW": -0.07, "r²SCAN in VASP": -0.02}, "r²SCAN mean Bader charges, e": {"W": 0.89, "C": -1.78}, "r²SCAN chemical potentials, in eV from the pure elements'": {"W-rich": {"W": 0.0, "C": -0.08}, "C-rich": {"W": -0.04, "C": 0.0}}}, "values": {"migration barrier, eV": {"r²SCAN": 3.12, "PBEsol": 3.22, "RPBE": 3.08, "optB86b-vdW": 3.06, "r²SCAN in VASP": 3.12}, "vacancy's formation energy, eV": {"against pure W": {"r²SCAN": 1.42, "PBEsol": 1.89, "RPBE": 1.39, "optB86b-vdW": 1.73, "r²SCAN in VASP": 1.42}, "W-rich": {"r²SCAN": 1.42, "PBEsol": 1.87, "RPBE": 1.37, "optB86b-vdW": 1.7, "r²SCAN in VASP": 1.42}, "C-rich": {"r²SCAN": 1.38, "PBEsol": 1.76, "RPBE": 1.31, "optB86b-vdW": 1.63, "r²SCAN in VASP": 1.38}}, "activation energy with equilibrium vacancies, eV": {"W-rich": {"r²SCAN": 4.44, "PBEsol": 5.01, "RPBE": 4.36, "optB86b-vdW": 4.69, "r²SCAN in VASP": 4.43}, "C-rich": {"r²SCAN": 4.4, "PBEsol": 4.9, "RPBE": 4.31, "optB86b-vdW": 4.61, "r²SCAN in VASP": 4.4}}, "binding energy of the lowest pair, eV": {"r²SCAN": 0.1, "PBEsol": 0.08, "RPBE": 0.08, "optB86b-vdW": 0.08, "r²SCAN in VASP": 0.1}, "activation energy at a fixed concentration of vacancies, eV": {"r²SCAN": 3.02, "PBEsol": 3.14, "RPBE": 2.99, "optB86b-vdW": 2.98, "r²SCAN in VASP": 3.02}, "r²SCAN binding energy of a pair 5.17 Å apart, partly with the quicker settings, eV": 0.01, "the path's highest hop that moves the guest": {"in which": "the guest moves 2.84 Å", "its top over the lowest pair, eV": {"r²SCAN": 2.66, "PBEsol": 2.77, "RPBE": 2.64, "optB86b-vdW": 2.66, "r²SCAN in VASP": 2.65}}, "directions": "That barrier is for travel within the (0 0 1) plane or any equivalent. A vacancy that goes further than 5.3 Å from the guest wasn't tried, and might open more directions at that barrier.", "migration barrier in all three dimensions (an upper bound), eV": {"r²SCAN": 3.17, "PBEsol": 3.32, "RPBE": 3.14, "optB86b-vdW": 3.16, "r²SCAN in VASP": 3.17}, "agreement": "r²SCAN, PBEsol, RPBE and optB86b-vdW put the migration barrier from 3.06 to 3.22 eV, a spread of 5% of r²SCAN's value."}, "rates": {"about": "Each is log₁₀ of a rate in s⁻¹, as ν exp(−E/kT) with that functional's energy. ν is 2.9 THz, the frequency in a sine-shaped well of the limiting hop's r²SCAN height, length and mass. That leaves out the entropy and the number of equivalent hops, which can add two or more decades, and an error of 0.1 eV is 0.75 decades at 400 °C.", "one pair's passages over the highest saddle": {"100 °C": {"r²SCAN": -29.7, "PBEsol": -31.0, "RPBE": -29.1, "optB86b-vdW": -28.8}, "400 °C": {"r²SCAN": -10.9, "PBEsol": -11.6, "RPBE": -10.6, "optB86b-vdW": -10.4}, "800 °C": {"r²SCAN": -2.2, "PBEsol": -2.7, "RPBE": -2.0, "optB86b-vdW": -1.9}}}, "the lowest form, in r²SCAN": {"form": "The guest is on a site of W, 0.03 Å from its centre. Empty site: W (4.2 Å from the guest).", "guest's nearest atoms' distances, Å": {"C": [2.19, 2.2, 2.2]}, "guest's Bader charge, e": 1.64, "guest's Bader volume, Å³": 11.9, "guest's moment, μB": 0.0, "relaxation volume, Å³": 1.1, "atoms around the guest (x y z from it, Å)": "C -0.93 -1.60 1.17; C -0.89 1.57 -1.27; C 1.80 0.02 -1.27; W -1.74 -0.04 2.36; W 0.84 -1.53 2.36; W 0.89 1.54 2.36; W 0.89 1.54 -2.43; W 2.66 -1.51 -0.07; W -2.63 1.55 -0.07; W 0.93 -1.48 -2.50; W -1.75 0.07 -2.50; W 2.65 1.52 -0.03; W -0.01 3.06 -0.02; W 0.01 -3.14 0.03; W -2.72 -1.56 0.03"}, "the highest saddle, in r²SCAN": {"on a hop in which": "an atom of W moves 2.94 Å", "that atom's nearest atoms' distances, Å": {"C": [2.07, 2.19, 2.47], "W": [2.51], "Zr": [2.64]}, "guest's nearest atoms' distances, Å": {"C": [2.17, 2.19, 2.22], "W": [2.64]}, "guest's Bader charge, e": 1.51, "guest's Bader volume, Å³": 11.6, "guest's moment, μB": 0.0, "relaxation volume, Å³": 2.5, "atoms around the guest (x y z from it, Å)": "C -0.78 -1.47 1.40; C -0.69 1.73 -1.14; C 2.00 0.26 -0.93; W 1.97 1.04 1.42; W -1.58 0.19 -2.35; W 1.12 -1.33 -2.29; W -2.52 -1.43 0.19; W -1.58 0.19 2.49; W 1.09 1.57 -2.28; W 0.20 -2.97 0.18; W -2.45 1.71 0.08; W 0.99 -1.41 2.48; W 2.82 -1.33 0.14; W 0.17 3.18 0.19; C -3.28 0.12 -1.07"}, "path": {"about": "Energies here are r²SCAN's with the quicker settings, over form A, which is the lowest with the final ones. These hops can be repeated without end, and each round advances the guest by 2.61 Å along [0 1 0] on average.", "forms": {"A": {"energy, eV": 0.0, "form": "The guest is on a site of W, 0.03 Å from its centre. Empty site: W (4.2 Å from the guest)."}, "B": {"energy, eV": 0.01, "form": "The guest is on a site of W, 0.04 Å from its centre. Empty site: W (5.2 Å from the guest)."}, "C": {"energy, eV": 0.1, "form": "The guest is on a site of W, 0.06 Å from its centre. Empty site: W (5.1 Å from the guest)."}, "D": {"energy, eV": 0.26, "form": "The guest is on a site of W, 0.12 Å from its centre. Empty site: W (2.9 Å from the guest)."}, "E": {"energy, eV": 0.28, "form": "The guest is on a site of W, 0.09 Å from its centre. Empty site: W (2.8 Å from the guest)."}, "F": {"energy, eV": 0.2, "form": "The guest is on a site of W, 0.1 Å from its centre. Empty site: W (2.9 Å from the guest)."}, "G": {"energy, eV": 0.09, "form": "The guest is on a site of W, 0.04 Å from its centre. Empty site: W (5.2 Å from the guest)."}, "H": {"energy, eV": 0.05, "form": "The guest is on a site of W, 0.16 Å from its centre. Empty site: W (2.8 Å from the guest)."}}, "hops": [{"from": "B", "to": "C", "in which": "an atom of W moves 2.79 Å", "top, eV": 2.19}, {"from": "C", "to": "D", "in which": "an atom of W moves 2.76 Å", "top, eV": 2.41}, {"from": "D", "to": "E", "in which": "an atom of W moves 2.94 Å", "top, eV": 3.08}, {"from": "E", "to": "E", "in which": "the guest moves 2.76 Å", "top, eV": 1.11}, {"from": "E", "to": "D", "in which": "an atom of W moves 2.94 Å", "top, eV": 3.08}, {"from": "D", "to": "F", "in which": "the guest moves 2.84 Å", "top, eV": 2.66}, {"from": "F", "to": "G", "in which": "an atom of W moves 2.81 Å", "top, eV": 2.15}, {"from": "G", "to": "H", "in which": "an atom of W moves 3.02 Å", "top, eV": 3.01}, {"from": "H", "to": "H", "in which": "the guest moves 2.61 Å", "top, eV": 1.93}, {"from": "H", "to": "G", "in which": "an atom of W moves 3.02 Å", "top, eV": 3.01}, {"from": "G", "to": "F", "in which": "an atom of W moves 2.81 Å", "top, eV": 2.15}, {"from": "F", "to": "D", "in which": "the guest moves 2.84 Å", "top, eV": 2.66}, {"from": "D", "to": "C", "in which": "an atom of W moves 2.76 Å", "top, eV": 2.41}, {"from": "C", "to": "B", "in which": "an atom of W moves 2.79 Å", "top, eV": 2.19}]}, "run_times": ["r²SCAN relaxation of the perfect supercell, in our DFT code (108 atoms): 67 s on 16 vCPUs (AMD EPYC).", "r²SCAN single points at the full cutoff, on the fine mesh with a search for lower electronic states, and on the coarse mesh, in our DFT code, 2 runs (107 to 108 atoms): 390 to 398 s each on 32 vCPUs (AMD EPYC, Intel Xeon).", "single points in PBEsol, RPBE, optB86b-vdW, in our DFT code, 2 runs (107 to 108 atoms): 149 to 164 s each on 8 vCPUs (AMD EPYC).", "relaxations of a reference crystal or molecule in each functional, in our DFT code, 8 runs (1 to 9 atoms): 4 to 70 s each on 8 vCPUs (AMD EPYC).", "a search for forms and paths with the learned potential PET-OMat-S 1.0, which only proposes structures (107 atoms): 989 s on 8 vCPUs (AMD EPYC).", "a stretch of the search for the lowest path, which is many r²SCAN relaxations and elastic bands, in our DFT code (107 atoms): 306 s on one H100.", "r²SCAN single points at the full cutoff, on the fine mesh with a search for lower electronic states, and on the coarse mesh, in our DFT code, 9 runs (107 to 108 atoms): 27 to 49 s each on one H100.", "single points in PBEsol, RPBE, optB86b-vdW, in our DFT code, 2 runs (107 to 108 atoms): 10 to 81 s each on one H100.", "a search for single sites' forms with the learned potential PET-OMat-S 1.0, which only proposes structures, 2 runs (107 to 108 atoms): 63 to 412 s each on 4 vCPUs (AMD EPYC).", "r²SCAN relaxations of one site, in our DFT code, 2 runs (107 to 108 atoms): 96 to 577 s each on 8 vCPUs (AMD EPYC, AMD EPYC 9755)."]}